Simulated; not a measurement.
{"formula": "LaBiCu2O2Se2", "space_group": "P4mm", "property": "point defect", "of": {"defect": "La vacancy"}, "method": {"name": "DD-RSH-CAM supercell at one k-point, with the atoms held where r²SCAN left them after a search in PBEsol, and corrected for its size", "program": "VASP 6.6.1, with our DFT code for the band gap and the permittivities, and pydefect 0.10.1 for the correction"}, "notes": ["Charges from +1 to −3 were calculated, in a supercell of 64 atoms whose images lie 11.3 Å apart. There, at one mean-value k-point, away from Γ, VASP relaxed 22 defect structures with PBEsol, and then, with r²SCAN, the best at each charge that the defect held. A relaxation stops, often at its first step in the second functional, once it is predicted to gain under 4 meV more in the first or 8 meV in the second, and that gain is counted. One that runs out of steps may have up to 50 meV left. The size correction (after Kumagai and Oba) uses a static permittivity of 23 to 63 by axis, from our DFT code's perturbation theory with r²SCAN. That functional gives this crystal a direct gap of only 0.48 eV, so the permittivity is a rough one, from a coarse k-mesh that avoids the points of high symmetry.", "At a charge of −1 or above, the vacancy's holes can bond the anions around it in many ways. So further starting structures brought those anions together, or moved one towards the empty site. The most promising new structures, if any, were also relaxed in r²SCAN, and count where it finds them clearly lower. A still lower one isn't ruled out.", "A shallow level's depth isn't the hybrid's own, since the model takes its mass and permittivity from the study in r²SCAN.", "The remaining notes are on the crystal's structure and ground state.", "r²SCAN binds monovalent Cu in oxides too weakly against divalent Cu and the metal, by about 0.1 eV for each Cu atom in our test against measurement. So it makes Cu₂O unstable against CuO and Cu, though the real one is stable.", "The ground state's two gaps alone don't show whether spin–orbit coupling has inverted the bands.", "r²SCAN puts Cu's and Ag's filled d levels too high, so such a compound's gap is typically 0.6 to 1.1 eV too narrow, and can close.", "With spin–orbit coupling a gap in r²SCAN is usually too narrow, unless the bands are inverted, so it needn't be nearer the real one than the gap without."], "caution": "Some of these results are doubtful; see the notes after them.", "values": {"host_band_gap_eV": 1.3, "stable_charges": [0, -1, -2, -3], "transition_levels": [{"charges": "0/-1", "above_valence_band_eV": 0.01, "below_conduction_band_eV": 1.29, "kind": "shallow acceptor"}, {"charges": "-1/-2", "above_valence_band_eV": 0.04, "below_conduction_band_eV": 1.26, "kind": "shallow acceptor"}, {"charges": "-2/-3", "above_valence_band_eV": null, "below_conduction_band_eV": null}]}, "structure": {"cell": {"a": 3.994, "c": 8.902}, "sites": [["La", "1a", 0, 0, 0], ["Bi", "1b", 0.5, 0.5, 0.2795], ["Cu", "2c", 0.5, 0, 0.6483], ["O", "2c", 0.5, 0, 0.1498], ["Se", "1a", 0, 0, 0.4843], ["Se", "1b", 0.5, 0.5, 0.8223]], "relaxed_in": "r²SCAN", "starting_structure": "a calculated one from the Open Quantum Materials Database"}, "ground_state": {"method": "r²SCAN", "program": "our DFT code", "energy_above_hull_meV_per_atom": 8, "magnetic_order": "none"}, "notes_on_the_results": {"notes": ["Those differ slightly, which adds to the error of any difference between the runs, and can by itself fail a check.", "VASP then ran DD-RSH-CAM on two of the defect's structures and on the perfect cell, with the atoms held. Those are the states that were stable in r²SCAN or might become so, and the hybrid hasn't tested any other charge. The valence-band top is the perfect cell's highest level, moved by r²SCAN's step from its k-point to the true top, and the gap of 1.3 eV is DD-RSH-CAM's by our DFT code. These values leave out spin–orbit coupling, which narrows the ground state's gap by 0.22 eV. DD-RSH-CAM's share of exact exchange falls from 100% at short range to 10% at long range, which is the inverse of the crystal's electronic permittivity, and is half way between at 0.4 Å. In our tests DD-RSH-CAM gives Cu₂O its measured gap, but makes those of CuCl, CuBr and CuI 0.5 to 0.8 eV too wide.", "A hybrid can put a charge's structures and spins in another order than r²SCAN does, and tends to favour bonds between anions. So any other one that r²SCAN had relaxed was to be repeated too, if by r²SCAN's differences of energy it would come within 0.2 eV of being stable in DD-RSH-CAM, within 0.5 eV at a charge that DD-RSH-CAM hadn't yet run, or within 0.8 eV where it has more such bonds than r²SCAN's choice. None came so near.", "As the Fermi level rises through the gap, the defect's charge goes from 0 to −1, then −2, then −3. (0/−1) is shallow: no deeper state of its hole was found, and a hydrogen-like model with a calculated band mass of 1.5 free-electron masses binds it by roughly 0.01 eV. (−1/−2) is shallow: no deeper state of its hole was found, and a hydrogen-like model with a calculated band mass of 1.5 free-electron masses binds it by roughly 0.041 eV. No positive state was found to be stable in the gap.", "At a charge of −3, its 4 nearest O (at first 2.40 Å away) move about 0.15 Å outwards.", "In DD-RSH-CAM some of the charge is in a band at a charge of −2, so that state is left out.", "A state at a charge of −2 isn't counted, since some of the charge is in a band.", "Separate calculations, on this crystal or similar ones, suggest that, at a charge of 0, −1 or −2, the vacancy may have a lower structure than this search found, in which an atom of another element has left its own site for the empty one. So the values that this is estimated to change most aren't given, and others may be off by some tenths of an eV. The other values and notes are for the structures that were found, which may persist behind a barrier that wasn't calculated."], "on_the_method": {"known_error": "This sort of defect wasn't checked systematically, but donors' levels deeper than 0.1 eV were 0.4 eV from measured ones on average, and anion vacancies' 0.2 eV."}}, "run_times": {"this_property": ["Our DFT code, r²SCAN DFPT permittivity and Born charges with their ground state (8 atoms, 294 k-points, further k-points of its own for the field's response): 29 s on 16 vCPUs (AMD EPYC).", "Our DFT code, RPA@r²SCAN dielectric matrix at one q-point with its ground state (8 atoms, 4 k-points, 1,275 empty bands, 150 eV screening cutoff): 16 s on 16 vCPUs (AMD EPYC).", "Our DFT code, DD-RSH-CAM single point (8 atoms, 147 k-points): 2.1 min on 16 vCPUs (Intel Xeon).", "Our DFT code, DD-RSH-CAM's screened stand-in single point with band energies (8 atoms, 147 k-points, bands at 1 k-point): 59 s on 16 vCPUs (AMD EPYC).", "Our DFT code, r²SCAN single point, 2 runs (8 atoms): 7 s (64 k-points) and 7 s (294 k-points) on 4 vCPUs (AMD EPYC).", "Our DFT code, HSE06 single point with band energies (8 atoms, 147 k-points, bands at 1 k-point): 56 s on 16 vCPUs (AMD EPYC).", "Our DFT code, r²SCAN single point with band energies (8 atoms, 128 k-points, bands at 4 k-points): 9 s on 4 vCPUs (AMD EPYC).", "Our DFT code, r²SCAN DFPT permittivity and Born charges with their ground state (8 atoms, 64 k-points): 4.7 min on 4 vCPUs (AMD EPYC).", "Our DFT code, r²SCAN DFPT Γ-point phonons with their ground state (8 atoms, 64 k-points): 21 min on 4 vCPUs (AMD EPYC).", "pydefect, finite-size charge corrections, 24 runs: 2 to 3 s each on 4 vCPUs, summing to 57 s.", "Its runs, timed or not, include those on the perfect crystal, and the semilocal search for the defect's structures."]}}